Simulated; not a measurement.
{"formula": "ScFeRu2C", "space_group": "P4/mmm", "property": "relaxed structure and formation energy", "method": {"name": "r²SCAN", "program": "dft", "known_error": "On magnetic metals in our tests, it missed measured formation enthalpies by 0.08 eV per atom and volumes by 2% on average. Its competing phases and elements may have used any of our builds. Put on one zero, their energies agreed within 0.13 meV per atom in nine of ten, but about one magnetic run in fifty ended in another state."}, "notes": ["A learned potential took the relaxation's first steps, and DFT finished it. No distortion of lower symmetry was looked for, except any that an order of spins or orbitals brings, so the crystal may be unstable against one.", "The hull is built from a list of measured and predicted phases of these elements, in the same method. Most of those were relaxed by a learned potential and then loosely by DFT, which in a few left the potential's cell as it was.", "In our tests the cohesive energies of 22 transition metals missed by 0.4 eV per atom on average, and a compound carries its elements' errors in proportion.", "The states at the Fermi level are averaged over about 0.1 eV.", "Our list of phases has no other structure of this formula, so none was compared.", "r²SCAN puts the magnetic metals Cr, Fe and Co too low in energy beside many of their compounds, so one that has been made can seem unstable, most of all where that element is among its competing phases. In our tests, the formation energies of CoSb, Co₂P, Zr₂Co, HfCo₂, FeGe, FeSi and Cr₃Si lay about 0.1 to 0.2 eV per atom above measured ones, but those of Pt's alloys with Cr or Fe (CrPt₃, FePt, FePt₃ and Fe₃Pt) lay about as far below.", "r²SCAN can give a metal moments that are too large, or that the real one lacks, and can choose the wrong order."], "structure": {"cell": {"a": 4.113, "c": 3.82}, "sites": [["Sc", "1a", 0, 0, 0], ["Fe", "1c", 0.5, 0.5, 0], ["Ru", "2e", 0, 0.5, 0.5], ["C", "1d", 0.5, 0.5, 0.5]], "relaxed_in": "r²SCAN", "before_relaxation": {"source": "a calculated one from the Alexandria database", "space_group": "P4/mmm", "cell": {"a": 4.102, "c": 3.83}, "sites": [["Sc", "1a", 0, 0, 0], ["Fe", "1c", 0.5, 0.5, 0], ["Ru", "2e", 0, 0.5, 0.5], ["C", "1d", 0.5, 0.5, 0.5]]}}, "values": {"formation_energy_eV_per_atom": -0.263, "energy_above_hull_meV_per_atom": 38, "cohesive_energy_eV_per_atom": 6.04, "band_gap_eV": 0.0, "states_at_fermi_level_per_eV_per_atom": 0.39, "unenhanced_sommerfeld_coefficient_mJ_per_K2_per_mol_of_atoms": 0.92, "density_g_per_cm3": 8.09, "volume_Å3_per_atom": 12.93, "magnetic_order": "antiferromagnetic", "kind_of_order_is_decided_in_this_method": true, "net_moment_μB_per_formula_unit": 0.0, "dimensions_of_bonding": 3, "is_polar": false, "nearest_neighbours_Å": {"Fe–C": 1.91, "Ru–C": 2.06, "Sc–Ru": 2.81}, "neighbours": {"Sc": "8 Ru at 2.81 Å and 4 Fe at 2.91 Å [cuboctahedron]", "Fe": "2 C at 1.91 Å (180° apart), 8 Ru at 2.81 Å and 4 Sc at 2.91 Å", "Ru": "2 C at 2.06 Å (180° apart), 4 Sc at 2.81 Å, 4 Fe at 2.81 Å and 4 Ru at 2.91 Å", "C": "2 Fe at 1.91 Å and 4 Ru at 2.06 Å [CFe₂Ru₄ octahedron]"}, "shortest_distances_of_other_pairs_Å": {"Sc–Sc": 3.82, "Fe–Fe": 3.82}, "lowest_mixture_of_other_formulas": [{"formula": "ScRu3C", "space_group": "Pm-3m", "share_of_atoms": 0.556, "formation_energy_eV_per_atom": -0.305, "structure_is_from": "the Materials Project"}, {"formula": "Fe", "share_of_atoms": 0.2}, {"formula": "Sc3RuC4", "space_group": "C2/m", "share_of_atoms": 0.178, "formation_energy_eV_per_atom": -0.589, "structure_is_from": "the Materials Project"}, {"formula": "ScRu2", "space_group": "P6_3/mmc", "share_of_atoms": 0.067, "formation_energy_eV_per_atom": -0.404, "structure_is_from": "the Materials Project"}], "energy_above_that_mixture_meV_per_atom": 38}, "notes_on_the_results": {"notes": ["The formation energy is relative to hcp Sc (ferromagnetic in r²SCAN, unlike the real metal; the moments lower that metal by about 40 meV per Sc atom), ferromagnetic bcc Fe, hcp Ru and graphite."]}, "run_times": {"relaxation_and_ground_state": ["The learned potential PET-OMat, first guess at the structure, which DFT may not use (5 atoms): 12 s on 4 vCPUs (AMD EPYC).", "r²SCAN single point, 13 runs: from 4 s (5 atoms, 640 k-points, light settings) to 28 s (10 atoms, 320 k-points, spin-polarised, light settings) on 4 vCPUs (AMD EPYC), summing to 2.8 min.", "r²SCAN relaxation (5 atoms, 588 k-points, spin-polarised, 6 steps): 12 s on 4 vCPUs (AMD EPYC).", "r²SCAN relaxation (10 atoms, 300 k-points, spin-polarised, 5 steps): 11 s on 16 vCPUs (AMD EPYC).", "r²SCAN single point with band energies (10 atoms, 648 k-points, bands at 165 k-points, spin-polarised): 19 s on 16 vCPUs (AMD EPYC).", "Together these used 21 vCPU-minutes."]}}